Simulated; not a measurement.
{"material": "amorphous Nb₀.₈Si₀.₂O₂.₄ on 4H-SiC", "family": "amorphous insulators on GaN and silicon carbide", "design": {"channel": "4H-SiC", "host": "Nb", "guest": "Si", "share": 0.2, "nitrogen": 0}, "what": "one periodic stack of amorphous Nb₀.₈Si₀.₂O₂.₄ and 4H-SiC(0001), with two interfaces", "formula": "Nb24C120H24O84Si126", "method": "Quenched from the melt with the learned potential PET-MAD, and partly relaxed in r²SCAN with the channel's inner planes held. The barriers use this stack's line-up, HSE06 edges for the channel, and dielectric-dependent PBE0 edges for the vibrating glass. The channel is two mirrored halves, whose backs are capped with hydrogen and face each other across a gap.", "check_against_measurements": {"summary": "Barriers for holes were compared with 18 photoemission values from three groups, mostly of simple oxides on GaN. A change of insulator within one group's values was 0.63 eV off, against 1.03 eV for predicting no change, but among the metal oxides alone it was hardly better than predicting no change. Barriers for electrons failed the same check (1.6 eV off, no better than no change), and oxynitrides, the interface's own dipole and the other properties are unchecked.", "properties": {"barrier for holes": {"bar": "missed, with an error in a change of 0.63 eV, where 0.5 was allowed and predicting no change gives 1.03", "least_change_taken_as_resolved": "0.65 eV"}}, "failed": {"barrier for electrons": "an error in a change of 1.63 eV, against a bar of 0.50 and 1.60 for predicting no change"}}, "known_limit": "Against 12 measured cases on GaN and SiC, ten of this method's conduction edges were within about 0.8 eV, as often high as low. MgO's was about 3 eV too low, and that of an oxide of Al and Ti 1.5 eV too high. So a change in the barrier for electrons between insulators was no better than predicting none.", "caveats": ["By our own rule, a cell is partly crystallised if its cations' strongest Bragg peak is over half a perfect crystal's. Glassy ones have 0.15 to 0.4 of it, and some lie between.", "The hybrid's gaps of these glasses can miss those of real films by about 2 eV either way. Silica's is 9.9 eV against a measured 8.9 (Afanas'ev and Stesmans, 2000), and MgO's barriers on GaN are 2.3 eV for holes and 0.1 for electrons, against a measured 1.2 and 2.8 (Supardan and colleagues, 2019)."], "quench_ps": 13.8, "partly_crystallised": false, "strongest_bragg_peak_of_the_cations": 0.356, "barriers_ev": {"electrons": 0.239, "holes": 2.319}, "r2scan_gap_at_one_k_point_ev": 2.039, "largest_force_left_ev_angstrom": 0.052, "structure_from_learned_potential": {"lattice_angstrom": [[9.228, 5.328, 0.0], [-9.228, 5.328, 0.0], [0.0, 0.0, 52.016]], "sites_fractional": [["Si", 0.0007, 0.5042, 0.5279], ["Si", 0.1621, 0.8328, 0.527], ["Si", 0.9993, 0.0062, 0.527], ["Si", 0.166, 0.3362, 0.5272], ["Si", 0.3297, 0.6655, 0.527], ["Si", 0.3329, 0.1693, 0.5255], ["Si", 0.5019, 0.5029, 0.5265], ["Si", 0.6644, 0.8371, 0.5265], ["Si", 0.4988, 0.0026, 0.5269], ["Si", 0.6643, 0.335, 0.5269], ["Si", 0.8323, 0.6701, 0.5268], ["Si", 0.8315, 0.1679, 0.527], ["C", 0.1655, 0.6683, 0.5145], ["C", 0.3312, 0.9999, 0.5151], ["C", 0.1665, 0.1703, 0.5147], ["C", 0.3333, 0.5008, 0.515], ["C", 0.4965, 0.8345, 0.5151], ["C", 0.4997, 0.3357, 0.514], ["C", 0.6669, 0.671, 0.5148], ["C", 0.8317, 0.0021, 0.5145], ["C", 0.6655, 0.1683, 0.5149], ["C", 0.8327, 0.5021, 0.5154], ["C", 0.9981, 0.8373, 0.5151], ["C", 0.9988, 0.3358, 0.5153], ["Si", 0.1664, 0.6668, 0.4786], ["Si", 0.3329, 0.9995, 0.4786], ["Si", 0.1665, 0.1675, 0.4784], ["Si", 0.3331, 0.4998, 0.4786], ["Si", 0.4991, 0.8335, 0.4786], ["Si", 0.5001, 0.3339, 0.4782], ["Si", 0.667, 0.6676, 0.4785], ["Si", 0.833, 0.0002, 0.4784], ["Si", 0.6666, 0.167, 0.4786], ["Si", 0.8334, 0.5002, 0.4788], ["Si", 0.9994, 0.834, 0.4787], ["Si", 0.9997, 0.3339, 0.4788], ["C", 0.1667, 0.5, 0.4664], ["C", 0.3333, 0.8333, 0.4664], ["C", 0.1667, 1.0, 0.4664], ["C", 0.3333, 0.3333, 0.4664], ["C", 0.5, 0.6667, 0.4664], ["C", 0.5, 0.1667, 0.4664], ["C", 0.6667, 0.5, 0.4664], ["C", 0.8333, 0.8333, 0.4664], ["C", 0.6667, 1.0, 0.4664], ["C", 0.8333, 0.3333, 0.4664], ["C", 0.0, 0.6667, 0.4664], ["C", 0.0, 0.1667, 0.4664], ["Si", 0.1667, 0.5, 0.43], ["Si", 0.3333, 0.8333, 0.43], ["Si", 0.1667, 1.0, 0.43], ["Si", 0.3333, 0.3333, 0.43], ["Si", 0.5, 0.6667, 0.43], ["Si", 0.5, 0.1667, 0.43], ["Si", 0.6667, 0.5, 0.43], ["Si", 0.8333, 0.8333, 0.43], ["Si", 0.6667, 1.0, 0.43], ["Si", 0.8333, 0.3333, 0.43], ["Si", 0.0, 0.6667, 0.43], ["Si", 0.0, 0.1667, 0.43], ["C", 0.1667, 0.6667, 0.4179], ["C", 0.3333, 0.0, 0.4179], ["C", 0.1667, 0.1667, 0.4179], ["C", 0.3333, 0.5, 0.4179], ["C", 0.5, 0.8333, 0.4179], ["C", 0.5, 0.3333, 0.4179], ["C", 0.6667, 0.6667, 0.4179], ["C", 0.8333, 0.0, 0.4179], ["C", 0.6667, 0.1667, 0.4179], ["C", 0.8333, 0.5, 0.4179], ["C", 0.0, 0.8333, 0.4179], ["C", 0.0, 0.3333, 0.4179], ["Si", 0.1667, 0.6667, 0.3816], ["Si", 0.3333, 0.0, 0.3816], ["Si", 0.1667, 0.1667, 0.3816], ["Si", 0.3333, 0.5, 0.3816], ["Si", 0.5, 0.8333, 0.3816], ["Si", 0.5, 0.3333, 0.3816], ["Si", 0.6667, 0.6667, 0.3816], ["Si", 0.8333, 0.0, 0.3816], ["Si", 0.6667, 0.1667, 0.3816], ["Si", 0.8333, 0.5, 0.3816], ["Si", 0.0, 0.8333, 0.3816], ["Si", 0.0, 0.3333, 0.3816], ["C", 1.0, 0.5, 0.3696], ["C", 0.1667, 0.8333, 0.3696], ["C", 0.0, 0.0, 0.3696], ["C", 0.1667, 0.3333, 0.3696], ["C", 0.3333, 0.6667, 0.3696], ["C", 0.3333, 0.1667, 0.3696], ["C", 0.5, 0.5, 0.3696], ["C", 0.6667, 0.8333, 0.3696], ["C", 0.5, 1.0, 0.3696], ["C", 0.6667, 0.3333, 0.3696], ["C", 0.8333, 0.6667, 0.3696], ["C", 0.8333, 0.1667, 0.3696], ["Si", 1.0, 0.5, 0.3332], ["Si", 0.1667, 0.8333, 0.3332], ["Si", 0.0, 0.0, 0.3332], ["Si", 0.1667, 0.3333, 0.3332], ["Si", 0.3333, 0.6667, 0.3332], ["Si", 0.3333, 0.1667, 0.3332], ["Si", 0.5, 0.5, 0.3332], ["Si", 0.6667, 0.8333, 0.3332], ["Si", 0.5, 1.0, 0.3332], ["Si", 0.6667, 0.3333, 0.3332], ["Si", 0.8333, 0.6667, 0.3332], ["Si", 0.8333, 0.1667, 0.3332], ["C", 0.1667, 0.6667, 0.3211], ["C", 0.3333, 0.0, 0.3211], ["C", 0.1667, 0.1667, 0.3211], ["C", 0.3333, 0.5, 0.3211], ["C", 0.5, 0.8333, 0.3211], ["C", 0.5, 0.3333, 0.3211], ["C", 0.6667, 0.6667, 0.3211], ["C", 0.8333, 0.0, 0.3211], ["C", 0.6667, 0.1667, 0.3211], ["C", 0.8333, 0.5, 0.3211], ["C", 0.0, 0.8333, 0.3211], ["C", 0.0, 0.3333, 0.3211], ["H", 0.1667, 0.6667, 0.3005], ["H", 0.3333, 0.0, 0.3005], ["H", 0.1667, 0.1667, 0.3005], ["H", 0.3333, 0.5, 0.3005], ["H", 0.5, 0.8333, 0.3005], ["H", 0.5, 0.3333, 0.3005], ["H", 0.6667, 0.6667, 0.3005], ["H", 0.8333, 0.0, 0.3005], ["H", 0.6667, 0.1667, 0.3005], ["H", 0.8333, 0.5, 0.3005], ["H", 0.0, 0.8333, 0.3005], ["H", 0.0, 0.3333, 0.3005], ["Si", 0.0001, 0.5068, 0.0001], ["Si", 0.1667, 0.8364, 0.0007], ["Si", 0.9994, 0.0028, 0.9998], ["Si", 0.1724, 0.3401, 0.9981], ["Si", 0.3306, 0.6653, 0.9994], ["Si", 0.3346, 0.1702, 0.0005], ["Si", 0.5022, 0.4997, 0.9988], ["Si", 0.6712, 0.8353, 0.9992], ["Si", 0.4987, 0.999, 0.0007], ["Si", 0.6668, 0.3358, 0.0008], ["Si", 0.835, 0.6693, 0.0018], ["Si", 0.8361, 0.1719, 0.0001], ["C", 0.1679, 0.6701, 0.0124], ["C", 0.3336, 0.0021, 0.0122], ["C", 0.1665, 0.1705, 0.0112], ["C", 0.3358, 0.5027, 0.0116], ["C", 0.501, 0.8321, 0.011], ["C", 0.501, 0.3345, 0.0126], ["C", 0.6672, 0.6683, 0.0118], ["C", 0.8337, 0.0034, 0.012], ["C", 0.6666, 0.1673, 0.0117], ["C", 0.8331, 0.5012, 0.0129], ["C", 0.0019, 0.8377, 0.0126], ["C", 0.0041, 0.3392, 0.0109], ["Si", 0.167, 0.6671, 0.0485], ["Si", 0.3332, 0.0004, 0.0485], ["Si", 0.1665, 0.1678, 0.048], ["Si", 0.3336, 0.5003, 0.048], ["Si", 0.5002, 0.8325, 0.048], ["Si", 0.5002, 0.3337, 0.0485], ["Si", 0.6662, 0.6668, 0.0482], ["Si", 0.8333, 0.0005, 0.0483], ["Si", 0.6665, 0.1666, 0.0483], ["Si", 0.8332, 0.5, 0.0488], ["Si", 0.0006, 0.8344, 0.0487], ["Si", 0.0014, 0.3345, 0.0479], ["C", 0.1667, 0.5, 0.0604], ["C", 0.3333, 0.8333, 0.0604], ["C", 0.1667, 1.0, 0.0604], ["C", 0.3333, 0.3333, 0.0604], ["C", 0.5, 0.6667, 0.0604], ["C", 0.5, 0.1667, 0.0604], ["C", 0.6667, 0.5, 0.0604], ["C", 0.8333, 0.8333, 0.0604], ["C", 0.6667, 1.0, 0.0604], ["C", 0.8333, 0.3333, 0.0604], ["C", 0.0, 0.6667, 0.0604], ["C", 0.0, 0.1667, 0.0604], ["Si", 0.1667, 0.5, 0.0968], ["Si", 0.3333, 0.8333, 0.0968], ["Si", 0.1667, 1.0, 0.0968], ["Si", 0.3333, 0.3333, 0.0968], ["Si", 0.5, 0.6667, 0.0968], ["Si", 0.5, 0.1667, 0.0968], ["Si", 0.6667, 0.5, 0.0968], ["Si", 0.8333, 0.8333, 0.0968], ["Si", 0.6667, 1.0, 0.0968], ["Si", 0.8333, 0.3333, 0.0968], ["Si", 0.0, 0.6667, 0.0968], ["Si", 0.0, 0.1667, 0.0968], ["C", 0.1667, 0.6667, 0.1089], ["C", 0.3333, 0.0, 0.1089], ["C", 0.1667, 0.1667, 0.1089], ["C", 0.3333, 0.5, 0.1089], ["C", 0.5, 0.8333, 0.1089], ["C", 0.5, 0.3333, 0.1089], ["C", 0.6667, 0.6667, 0.1089], ["C", 0.8333, 0.0, 0.1089], ["C", 0.6667, 0.1667, 0.1089], ["C", 0.8333, 0.5, 0.1089], ["C", 0.0, 0.8333, 0.1089], ["C", 0.0, 0.3333, 0.1089], ["Si", 0.1667, 0.6667, 0.1452], ["Si", 0.3333, 0.0, 0.1452], ["Si", 0.1667, 0.1667, 0.1452], ["Si", 0.3333, 0.5, 0.1452], ["Si", 0.5, 0.8333, 0.1452], ["Si", 0.5, 0.3333, 0.1452], ["Si", 0.6667, 0.6667, 0.1452], ["Si", 0.8333, 0.0, 0.1452], ["Si", 0.6667, 0.1667, 0.1452], ["Si", 0.8333, 0.5, 0.1452], ["Si", 0.0, 0.8333, 0.1452], ["Si", 0.0, 0.3333, 0.1452], ["C", 1.0, 0.5, 0.1572], ["C", 0.1667, 0.8333, 0.1572], ["C", 0.0, 0.0, 0.1572], ["C", 0.1667, 0.3333, 0.1572], ["C", 0.3333, 0.6667, 0.1572], ["C", 0.3333, 0.1667, 0.1572], ["C", 0.5, 0.5, 0.1572], ["C", 0.6667, 0.8333, 0.1572], ["C", 0.5, 1.0, 0.1572], ["C", 0.6667, 0.3333, 0.1572], ["C", 0.8333, 0.6667, 0.1572], ["C", 0.8333, 0.1667, 0.1572], ["Si", 1.0, 0.5, 0.1936], ["Si", 0.1667, 0.8333, 0.1936], ["Si", 0.0, 0.0, 0.1936], ["Si", 0.1667, 0.3333, 0.1936], ["Si", 0.3333, 0.6667, 0.1936], ["Si", 0.3333, 0.1667, 0.1936], ["Si", 0.5, 0.5, 0.1936], ["Si", 0.6667, 0.8333, 0.1936], ["Si", 0.5, 1.0, 0.1936], ["Si", 0.6667, 0.3333, 0.1936], ["Si", 0.8333, 0.6667, 0.1936], ["Si", 0.8333, 0.1667, 0.1936], ["C", 0.1667, 0.6667, 0.2057], ["C", 0.3333, 0.0, 0.2057], ["C", 0.1667, 0.1667, 0.2057], ["C", 0.3333, 0.5, 0.2057], ["C", 0.5, 0.8333, 0.2057], ["C", 0.5, 0.3333, 0.2057], ["C", 0.6667, 0.6667, 0.2057], ["C", 0.8333, 0.0, 0.2057], ["C", 0.6667, 0.1667, 0.2057], ["C", 0.8333, 0.5, 0.2057], ["C", 0.0, 0.8333, 0.2057], ["C", 0.0, 0.3333, 0.2057], ["H", 0.1667, 0.6667, 0.2263], ["H", 0.3333, 0.0, 0.2263], ["H", 0.1667, 0.1667, 0.2263], ["H", 0.3333, 0.5, 0.2263], ["H", 0.5, 0.8333, 0.2263], ["H", 0.5, 0.3333, 0.2263], ["H", 0.6667, 0.6667, 0.2263], ["H", 0.8333, 0.0, 0.2263], ["H", 0.6667, 0.1667, 0.2263], ["H", 0.8333, 0.5, 0.2263], ["H", 0.0, 0.8333, 0.2263], ["H", 0.0, 0.3333, 0.2263], ["O", 0.9981, 0.5286, 0.969], ["O", 0.6412, 0.6656, 0.6049], ["Si", 0.8703, 0.2168, 0.9386], ["Nb", 0.4936, 0.6765, 0.6345], ["O", 0.629, 0.3435, 0.6482], ["O", 0.3382, 0.2099, 0.8288], ["Si", 0.4598, 0.0708, 0.6832], ["O", 0.456, 0.2244, 0.7789], ["Nb", 0.971, 0.6649, 0.9445], ["Nb", 0.659, 0.5408, 0.585], ["Nb", 0.3282, 0.5507, 0.8721], ["O", 0.368, 0.0088, 0.923], ["Si", 0.6807, 0.8089, 0.7182], ["O", 0.6473, 0.3289, 0.5581], ["O", 0.6156, 0.765, 0.747], ["O", 0.8503, 0.6772, 0.9706], ["O", 0.1514, 0.6827, 0.9302], ["O", 0.3683, 0.9361, 0.7014], ["O", 0.9314, 0.0474, 0.6768], ["O", 0.5312, 0.5224, 0.7747], ["O", 0.6272, 0.3029, 0.8755], ["Nb", 0.3333, 0.8647, 0.9447], ["O", 0.4431, 0.2118, 0.688], ["O", 0.0314, 0.7524, 0.6939], ["Nb", 0.9862, 0.1627, 0.5831], ["Nb", 0.5181, 0.1389, 0.8957], ["Nb", 0.6284, 0.1784, 0.6396], ["O", 0.0147, 0.3645, 0.931], ["O", 0.0659, 0.4725, 0.793], ["O", 0.5236, 0.3502, 0.5994], ["O", 0.0361, 0.341, 0.5989], ["O", 0.3132, 0.225, 0.639], ["O", 0.4907, 0.7326, 0.8779], ["Nb", 0.7507, 0.0201, 0.6723], ["Si", 0.6874, 0.3501, 0.9389], ["Nb", 0.4669, 0.3073, 0.8536], ["O", 0.3435, 0.1695, 0.5569], ["O", 0.3182, 0.6471, 0.5582], ["O", 0.263, 0.5605, 0.8397], ["Nb", 0.2374, 0.519, 0.8016], ["O", 0.8105, 0.0294, 0.6004], ["Nb", 0.4803, 0.1823, 0.5815], ["O", 0.3351, 0.051, 0.6037], ["O", 0.5227, 0.5136, 0.5575], ["O", 0.6334, 0.1265, 0.6809], ["O", 0.5848, 0.4288, 0.8277], ["O", 0.9431, 0.8113, 0.9279], ["O", 0.5136, 0.8361, 0.6073], ["O", 0.3314, 0.1753, 0.9692], ["O", 0.8821, 0.0837, 0.9268], ["O", 0.797, 0.1715, 0.6455], ["O", 0.653, 0.8496, 0.5579], ["Nb", 0.3559, 0.3125, 0.9426], ["O", 0.1411, 0.6414, 0.6016], ["O", 0.1637, 0.7666, 0.7445], ["O", 0.1926, 0.358, 0.9661], ["O", 0.0022, 0.0332, 0.558], ["O", 0.583, 0.0003, 0.8921], ["O", 0.3889, 0.411, 0.8714], ["O", 0.6205, 0.1394, 0.6026], ["Nb", 0.0115, 0.9243, 0.6925], ["O", 0.4988, 0.4821, 0.9683], ["O", 0.6875, 0.8293, 0.9144], ["O", 0.1562, 0.3384, 0.5589], ["O", 0.4345, 0.0378, 0.6514], ["O", 0.4771, 0.9805, 0.9692], ["Nb", 0.1968, 0.5179, 0.5856], ["O", 0.9806, 0.9925, 0.9685], ["O", 0.8281, 0.1568, 0.5585], ["O", 0.2631, 0.3605, 0.7968], ["O", 0.8308, 0.5476, 0.5994], ["Si", 0.5564, 0.8433, 0.9024], ["O", 0.8387, 0.8299, 0.7141], ["O", 0.1071, 0.9579, 0.6567], ["O", 0.2247, 0.1992, 0.9214], ["O", 0.4294, 0.7885, 0.9241], ["O", 0.3216, 0.3858, 0.6837], ["Nb", 0.1679, 0.0176, 0.6239], ["O", 0.8134, 0.5052, 0.9284], ["O", 0.832, 0.6665, 0.5587], ["O", 0.3811, 0.6559, 0.7783], ["O", 0.2116, 0.6018, 0.7038], ["O", 0.1406, 0.8185, 0.558], ["O", 0.0462, 0.8376, 0.6067], ["O", 0.3379, 0.548, 0.6093], ["O", 0.6923, 0.8414, 0.9675], ["Nb", 0.4421, 0.3399, 0.6617], ["O", 0.5079, 0.016, 0.5591], ["O", 0.6729, 0.3391, 0.9694], ["O", 0.1496, 0.0389, 0.712], ["O", 0.6847, 0.9529, 0.7068], ["O", 0.3742, 0.6502, 0.661], ["Nb", 0.633, 0.9647, 0.584], ["O", 0.5631, 0.6806, 0.6991], ["O", 0.5298, 0.298, 0.9253], ["Nb", 0.8389, 0.902, 0.9411], ["Nb", 0.3609, 0.5589, 0.6989], ["O", 0.8391, 0.1823, 0.9688], ["O", 0.0143, 0.5208, 0.5592], ["Nb", 0.2057, 0.5165, 0.9376], ["O", 0.3531, 0.489, 0.9273], ["O", 0.309, 0.6603, 0.9675], ["O", 0.087, 0.1165, 0.6083], ["O", 0.1977, 0.5289, 0.8961], ["O", 0.6516, 0.8597, 0.6517], ["O", 0.533, 0.5352, 0.6484], ["O", 0.1647, 0.8337, 0.9685], ["Nb", 0.4474, 0.3519, 0.7969], ["Nb", 0.0099, 0.6834, 0.5843], ["O", 0.3734, 0.103, 0.8742], ["Si", 0.4795, 0.6191, 0.7589], ["Nb", 0.1898, 0.7664, 0.7124], ["O", 0.3747, 0.5287, 0.7345], ["O", 0.7292, 0.2297, 0.9278]]}, "structure_after_r2scan": {"lattice_angstrom": [[9.228, 5.328, 0.0], [-9.228, 5.328, 0.0], [0.0, 0.0, 52.016]], "sites_fractional": [["Si", 0.0011, 0.5002, 0.5273], ["Si", 0.1627, 0.8292, 0.5268], ["Si", 0.0001, 0.0027, 0.5268], ["Si", 0.1668, 0.3329, 0.527], ["Si", 0.3301, 0.6621, 0.5268], ["Si", 0.3336, 0.1659, 0.5257], ["Si", 0.5026, 0.4996, 0.5266], ["Si", 0.6649, 0.8336, 0.5263], ["Si", 0.4995, 0.999, 0.5269], ["Si", 0.6643, 0.3311, 0.5271], ["Si", 0.8327, 0.6662, 0.5268], ["Si", 0.8325, 0.1648, 0.5271], ["C", 0.1662, 0.6653, 0.5144], ["C", 0.3319, 0.997, 0.5152], ["C", 0.1676, 0.1673, 0.5148], ["C", 0.3342, 0.4981, 0.5151], ["C", 0.4968, 0.8314, 0.5152], ["C", 0.4999, 0.3326, 0.5142], ["C", 0.6674, 0.668, 0.5149], ["C", 0.8322, 0.9992, 0.5146], ["C", 0.6663, 0.1655, 0.5151], ["C", 0.8326, 0.4986, 0.5154], ["C", 0.9984, 0.8341, 0.5151], ["C", 0.9994, 0.3325, 0.5153], ["Si", 0.1666, 0.6663, 0.4785], ["Si", 0.3331, 0.9989, 0.4786], ["Si", 0.1669, 0.1671, 0.4785], ["Si", 0.3333, 0.4993, 0.4786], ["Si", 0.499, 0.833, 0.4786], ["Si", 0.5, 0.3333, 0.4783], ["Si", 0.6671, 0.6671, 0.4785], ["Si", 0.8331, 0.9997, 0.4785], ["Si", 0.6668, 0.1665, 0.4787], ["Si", 0.8332, 0.4994, 0.4788], ["Si", 0.9994, 0.8335, 0.4787], ["Si", 0.9997, 0.3332, 0.4788], ["C", 0.1667, 0.5, 0.4664], ["C", 0.3333, 0.8333, 0.4664], ["C", 0.1667, 1.0, 0.4664], ["C", 0.3333, 0.3333, 0.4664], ["C", 0.5, 0.6667, 0.4664], ["C", 0.5, 0.1667, 0.4664], ["C", 0.6667, 0.5, 0.4664], ["C", 0.8333, 0.8333, 0.4664], ["C", 0.6667, 1.0, 0.4664], ["C", 0.8333, 0.3333, 0.4664], ["C", 0.0, 0.6667, 0.4664], ["C", 0.0, 0.1667, 0.4664], ["Si", 0.1667, 0.5, 0.43], ["Si", 0.3333, 0.8333, 0.43], ["Si", 0.1667, 1.0, 0.43], ["Si", 0.3333, 0.3333, 0.43], ["Si", 0.5, 0.6667, 0.43], ["Si", 0.5, 0.1667, 0.43], ["Si", 0.6667, 0.5, 0.43], ["Si", 0.8333, 0.8333, 0.43], ["Si", 0.6667, 1.0, 0.43], ["Si", 0.8333, 0.3333, 0.43], ["Si", 0.0, 0.6667, 0.43], ["Si", 0.0, 0.1667, 0.43], ["C", 0.1667, 0.6667, 0.4179], ["C", 0.3333, 0.0, 0.4179], ["C", 0.1667, 0.1667, 0.4179], ["C", 0.3333, 0.5, 0.4179], ["C", 0.5, 0.8333, 0.4179], ["C", 0.5, 0.3333, 0.4179], ["C", 0.6667, 0.6667, 0.4179], ["C", 0.8333, 0.0, 0.4179], ["C", 0.6667, 0.1667, 0.4179], ["C", 0.8333, 0.5, 0.4179], ["C", 0.0, 0.8333, 0.4179], ["C", 0.0, 0.3333, 0.4179], ["Si", 0.1667, 0.6667, 0.3816], ["Si", 0.3333, 0.0, 0.3816], ["Si", 0.1667, 0.1667, 0.3816], ["Si", 0.3333, 0.5, 0.3816], ["Si", 0.5, 0.8333, 0.3816], ["Si", 0.5, 0.3333, 0.3816], ["Si", 0.6667, 0.6667, 0.3816], ["Si", 0.8333, 0.0, 0.3816], ["Si", 0.6667, 0.1667, 0.3816], ["Si", 0.8333, 0.5, 0.3816], ["Si", 0.0, 0.8333, 0.3816], ["Si", 0.0, 0.3333, 0.3816], ["C", 1.0, 0.5, 0.3696], ["C", 0.1667, 0.8333, 0.3696], ["C", 0.0, 0.0, 0.3696], ["C", 0.1667, 0.3333, 0.3696], ["C", 0.3333, 0.6667, 0.3696], ["C", 0.3333, 0.1667, 0.3696], ["C", 0.5, 0.5, 0.3696], ["C", 0.6667, 0.8333, 0.3696], ["C", 0.5, 1.0, 0.3696], ["C", 0.6667, 0.3333, 0.3696], ["C", 0.8333, 0.6667, 0.3696], ["C", 0.8333, 0.1667, 0.3696], ["Si", 1.0, 0.5, 0.3332], ["Si", 0.1667, 0.8333, 0.3332], ["Si", 0.0, 0.0, 0.3332], ["Si", 0.1667, 0.3333, 0.3332], ["Si", 0.3333, 0.6667, 0.3332], ["Si", 0.3333, 0.1667, 0.3332], ["Si", 0.5, 0.5, 0.3332], ["Si", 0.6667, 0.8333, 0.3332], ["Si", 0.5, 1.0, 0.3332], ["Si", 0.6667, 0.3333, 0.3332], ["Si", 0.8333, 0.6667, 0.3332], ["Si", 0.8333, 0.1667, 0.3332], ["C", 0.1667, 0.6667, 0.3211], ["C", 0.3333, 0.0, 0.3211], ["C", 0.1667, 0.1667, 0.3211], ["C", 0.3333, 0.5, 0.3211], ["C", 0.5, 0.8333, 0.3211], ["C", 0.5, 0.3333, 0.3211], ["C", 0.6667, 0.6667, 0.3211], ["C", 0.8333, 0.0, 0.3211], ["C", 0.6667, 0.1667, 0.3211], ["C", 0.8333, 0.5, 0.3211], ["C", 0.0, 0.8333, 0.3211], ["C", 0.0, 0.3333, 0.3211], ["H", 0.1667, 0.6667, 0.3005], ["H", 0.3333, 0.0, 0.3005], ["H", 0.1667, 0.1667, 0.3005], ["H", 0.3333, 0.5, 0.3005], ["H", 0.5, 0.8333, 0.3005], ["H", 0.5, 0.3333, 0.3005], ["H", 0.6667, 0.6667, 0.3005], ["H", 0.8333, 0.0, 0.3005], ["H", 0.6667, 0.1667, 0.3005], ["H", 0.8333, 0.5, 0.3005], ["H", 0.0, 0.8333, 0.3005], ["H", 0.0, 0.3333, 0.3005], ["Si", 0.9989, 0.5039, 0.0005], ["Si", 0.1659, 0.8338, 0.0005], ["Si", 0.9992, 0.001, 0.0], ["Si", 0.1701, 0.3385, 0.9986], ["Si", 0.3298, 0.6631, 0.9996], ["Si", 0.3339, 0.1681, 0.0005], ["Si", 0.5001, 0.4968, 0.999], ["Si", 0.6705, 0.8333, 0.9993], ["Si", 0.4978, 0.9969, 0.0007], ["Si", 0.666, 0.3333, 0.0007], ["Si", 0.8339, 0.6672, 0.0013], ["Si", 0.835, 0.1692, 0.0004], ["C", 0.1671, 0.6681, 0.0124], ["C", 0.3327, 0.0001, 0.0121], ["C", 0.1661, 0.1691, 0.0112], ["C", 0.3349, 0.501, 0.0117], ["C", 0.5005, 0.8305, 0.011], ["C", 0.5006, 0.3325, 0.0126], ["C", 0.6662, 0.6659, 0.0116], ["C", 0.8333, 0.0017, 0.0121], ["C", 0.6658, 0.1654, 0.0116], ["C", 0.8318, 0.4995, 0.0127], ["C", 0.0011, 0.8354, 0.0124], ["C", 0.0021, 0.3367, 0.0113], ["Si", 0.1668, 0.6668, 0.0485], ["Si", 0.333, 1.0, 0.0485], ["Si", 0.1663, 0.1675, 0.048], ["Si", 0.3335, 0.5001, 0.048], ["Si", 0.5001, 0.8321, 0.048], ["Si", 0.5002, 0.3333, 0.0485], ["Si", 0.666, 0.6662, 0.0481], ["Si", 0.8332, 0.0001, 0.0483], ["Si", 0.6662, 0.1662, 0.0483], ["Si", 0.8328, 0.4998, 0.0487], ["Si", 0.0005, 0.8339, 0.0485], ["Si", 0.001, 0.3342, 0.048], ["C", 0.1667, 0.5, 0.0604], ["C", 0.3333, 0.8333, 0.0604], ["C", 0.1667, 1.0, 0.0604], ["C", 0.3333, 0.3333, 0.0604], ["C", 0.5, 0.6667, 0.0604], ["C", 0.5, 0.1667, 0.0604], ["C", 0.6667, 0.5, 0.0604], ["C", 0.8333, 0.8333, 0.0604], ["C", 0.6667, 1.0, 0.0604], ["C", 0.8333, 0.3333, 0.0604], ["C", 0.0, 0.6667, 0.0604], ["C", 0.0, 0.1667, 0.0604], ["Si", 0.1667, 0.5, 0.0968], ["Si", 0.3333, 0.8333, 0.0968], ["Si", 0.1667, 1.0, 0.0968], ["Si", 0.3333, 0.3333, 0.0968], ["Si", 0.5, 0.6667, 0.0968], ["Si", 0.5, 0.1667, 0.0968], ["Si", 0.6667, 0.5, 0.0968], ["Si", 0.8333, 0.8333, 0.0968], ["Si", 0.6667, 1.0, 0.0968], ["Si", 0.8333, 0.3333, 0.0968], ["Si", 0.0, 0.6667, 0.0968], ["Si", 0.0, 0.1667, 0.0968], ["C", 0.1667, 0.6667, 0.1089], ["C", 0.3333, 0.0, 0.1089], ["C", 0.1667, 0.1667, 0.1089], ["C", 0.3333, 0.5, 0.1089], ["C", 0.5, 0.8333, 0.1089], ["C", 0.5, 0.3333, 0.1089], ["C", 0.6667, 0.6667, 0.1089], ["C", 0.8333, 0.0, 0.1089], ["C", 0.6667, 0.1667, 0.1089], ["C", 0.8333, 0.5, 0.1089], ["C", 0.0, 0.8333, 0.1089], ["C", 0.0, 0.3333, 0.1089], ["Si", 0.1667, 0.6667, 0.1452], ["Si", 0.3333, 0.0, 0.1452], ["Si", 0.1667, 0.1667, 0.1452], ["Si", 0.3333, 0.5, 0.1452], ["Si", 0.5, 0.8333, 0.1452], ["Si", 0.5, 0.3333, 0.1452], ["Si", 0.6667, 0.6667, 0.1452], ["Si", 0.8333, 0.0, 0.1452], ["Si", 0.6667, 0.1667, 0.1452], ["Si", 0.8333, 0.5, 0.1452], ["Si", 0.0, 0.8333, 0.1452], ["Si", 0.0, 0.3333, 0.1452], ["C", 1.0, 0.5, 0.1572], ["C", 0.1667, 0.8333, 0.1572], ["C", 0.0, 0.0, 0.1572], ["C", 0.1667, 0.3333, 0.1572], ["C", 0.3333, 0.6667, 0.1572], ["C", 0.3333, 0.1667, 0.1572], ["C", 0.5, 0.5, 0.1572], ["C", 0.6667, 0.8333, 0.1572], ["C", 0.5, 1.0, 0.1572], ["C", 0.6667, 0.3333, 0.1572], ["C", 0.8333, 0.6667, 0.1572], ["C", 0.8333, 0.1667, 0.1572], ["Si", 1.0, 0.5, 0.1936], ["Si", 0.1667, 0.8333, 0.1936], ["Si", 0.0, 0.0, 0.1936], ["Si", 0.1667, 0.3333, 0.1936], ["Si", 0.3333, 0.6667, 0.1936], ["Si", 0.3333, 0.1667, 0.1936], ["Si", 0.5, 0.5, 0.1936], ["Si", 0.6667, 0.8333, 0.1936], ["Si", 0.5, 1.0, 0.1936], ["Si", 0.6667, 0.3333, 0.1936], ["Si", 0.8333, 0.6667, 0.1936], ["Si", 0.8333, 0.1667, 0.1936], ["C", 0.1667, 0.6667, 0.2057], ["C", 0.3333, 0.0, 0.2057], ["C", 0.1667, 0.1667, 0.2057], ["C", 0.3333, 0.5, 0.2057], ["C", 0.5, 0.8333, 0.2057], ["C", 0.5, 0.3333, 0.2057], ["C", 0.6667, 0.6667, 0.2057], ["C", 0.8333, 0.0, 0.2057], ["C", 0.6667, 0.1667, 0.2057], ["C", 0.8333, 0.5, 0.2057], ["C", 0.0, 0.8333, 0.2057], ["C", 0.0, 0.3333, 0.2057], ["H", 0.1667, 0.6667, 0.2263], ["H", 0.3333, 0.0, 0.2263], ["H", 0.1667, 0.1667, 0.2263], ["H", 0.3333, 0.5, 0.2263], ["H", 0.5, 0.8333, 0.2263], ["H", 0.5, 0.3333, 0.2263], ["H", 0.6667, 0.6667, 0.2263], ["H", 0.8333, 0.0, 0.2263], ["H", 0.6667, 0.1667, 0.2263], ["H", 0.8333, 0.5, 0.2263], ["H", 0.0, 0.8333, 0.2263], ["H", 0.0, 0.3333, 0.2263], ["O", 0.9962, 0.5227, 0.9692], ["O", 0.6448, 0.6448, 0.6057], ["Si", 0.8677, 0.2049, 0.9389], ["Nb", 0.5002, 0.6525, 0.6342], ["O", 0.6335, 0.3154, 0.6495], ["O", 0.3043, 0.1864, 0.8307], ["Si", 0.4711, 0.0425, 0.684], ["O", 0.4085, 0.1685, 0.7799], ["Nb", 0.9727, 0.6569, 0.9444], ["Nb", 0.6595, 0.5216, 0.5845], ["Nb", 0.3295, 0.5285, 0.8737], ["O", 0.3706, 0.9968, 0.9223], ["Si", 0.6833, 0.7744, 0.7184], ["O", 0.6466, 0.322, 0.5585], ["O", 0.6222, 0.7264, 0.7475], ["O", 0.8482, 0.6747, 0.9699], ["O", 0.152, 0.6724, 0.9302], ["O", 0.3839, 0.9038, 0.7017], ["O", 0.9366, 0.0075, 0.6781], ["O", 0.517, 0.4762, 0.7743], ["O", 0.626, 0.2852, 0.877], ["Nb", 0.3352, 0.8544, 0.9449], ["O", 0.4472, 0.1803, 0.6888], ["O", 0.0124, 0.6912, 0.6904], ["Nb", 0.9873, 0.1551, 0.5828], ["Nb", 0.5251, 0.1197, 0.8956], ["Nb", 0.6392, 0.1539, 0.6408], ["O", 0.0109, 0.3529, 0.931], ["O", 0.0728, 0.471, 0.7939], ["O", 0.5239, 0.3342, 0.6], ["O", 0.0386, 0.3333, 0.5989], ["O", 0.3129, 0.1934, 0.641], ["O", 0.4924, 0.7109, 0.8792], ["Nb", 0.7603, 0.9915, 0.6733], ["Si", 0.687, 0.3404, 0.9387], ["Nb", 0.4466, 0.268, 0.854], ["O", 0.3455, 0.1626, 0.5572], ["O", 0.3188, 0.6419, 0.5582], ["O", 0.2713, 0.5366, 0.8407], ["Nb", 0.2396, 0.502, 0.8026], ["O", 0.8129, 0.0173, 0.6001], ["Nb", 0.4787, 0.1668, 0.5817], ["O", 0.3308, 0.0325, 0.6035], ["O", 0.5238, 0.5057, 0.5578], ["O", 0.6453, 0.1014, 0.6819], ["O", 0.567, 0.3668, 0.8265], ["O", 0.9526, 0.8063, 0.928], ["O", 0.5215, 0.8214, 0.6082], ["O", 0.3321, 0.1706, 0.9692], ["O", 0.8755, 0.0688, 0.9276], ["O", 0.8075, 0.1436, 0.6465], ["O", 0.6535, 0.8421, 0.5579], ["Nb", 0.3647, 0.3064, 0.9423], ["O", 0.1455, 0.6347, 0.601], ["O", 0.1547, 0.7273, 0.7434], ["O", 0.1857, 0.3578, 0.9668], ["O", 0.0041, 0.0271, 0.5579], ["O", 0.594, 0.9845, 0.8922], ["O", 0.3937, 0.39, 0.8728], ["O", 0.6194, 0.1233, 0.6032], ["Nb", 0.0033, 0.8637, 0.69], ["O", 0.4936, 0.4757, 0.9684], ["O", 0.6906, 0.8101, 0.9152], ["O", 0.1587, 0.3323, 0.5589], ["O", 0.448, 0.0109, 0.652], ["O", 0.476, 0.9754, 0.9692], ["Nb", 0.2008, 0.5099, 0.5853], ["O", 0.9833, 0.9903, 0.9686], ["O", 0.8318, 0.1536, 0.5588], ["O", 0.248, 0.335, 0.7966], ["O", 0.8326, 0.5295, 0.5983], ["Si", 0.5606, 0.8258, 0.903], ["O", 0.8374, 0.7855, 0.7131], ["O", 0.0992, 0.9187, 0.655], ["O", 0.2222, 0.1948, 0.9228], ["O", 0.4349, 0.78, 0.9249], ["O", 0.3242, 0.3596, 0.6847], ["Nb", 0.1621, 0.9988, 0.6228], ["O", 0.8141, 0.4959, 0.9285], ["O", 0.8321, 0.6579, 0.5587], ["O", 0.391, 0.6324, 0.7795], ["O", 0.2182, 0.5891, 0.7026], ["O", 0.142, 0.8106, 0.5578], ["O", 0.0379, 0.8253, 0.6048], ["O", 0.342, 0.5344, 0.6085], ["O", 0.692, 0.8383, 0.9677], ["Nb", 0.4451, 0.3117, 0.663], ["O", 0.5087, 0.0086, 0.5593], ["O", 0.6705, 0.3334, 0.9692], ["O", 0.1559, 0.9445, 0.7102], ["O", 0.6948, 0.9234, 0.708], ["O", 0.3792, 0.6221, 0.6607], ["Nb", 0.6333, 0.9526, 0.5845], ["O", 0.5615, 0.6512, 0.6993], ["O", 0.5302, 0.2881, 0.925], ["Nb", 0.8406, 0.8898, 0.942], ["Nb", 0.3583, 0.5351, 0.6987], ["O", 0.8384, 0.178, 0.9692], ["O", 0.0135, 0.5122, 0.5588], ["Nb", 0.2033, 0.5034, 0.9384], ["O", 0.3544, 0.4815, 0.9278], ["O", 0.3094, 0.6566, 0.9676], ["O", 0.0897, 0.1081, 0.6084], ["O", 0.1964, 0.5134, 0.8966], ["O", 0.6587, 0.8306, 0.6528], ["O", 0.5303, 0.5034, 0.648], ["O", 0.165, 0.8277, 0.9682], ["Nb", 0.4224, 0.3092, 0.7972], ["Nb", 0.0102, 0.6698, 0.5832], ["O", 0.3787, 0.075, 0.8726], ["Si", 0.4779, 0.5858, 0.7592], ["Nb", 0.1872, 0.7515, 0.7114], ["O", 0.3705, 0.5053, 0.7347], ["O", 0.7257, 0.2168, 0.928]]}, "definitions": "The barrier for holes is the channel's valence edge less the insulator's, and that for electrons is the insulator's conduction edge less the channel's. By our own rule, the glass's valence edge passes over one filled level for every 20 anions, which in oxides usually puts it 0.2 to 0.7 eV under the highest, and with nitrogen can put it further. Its conduction edge passes over up to as many empty levels that are spread over fewer than ten atoms.", "run_times": ["r²SCAN and HSE06 on the channel's crystal (8 atoms): 8 s on 16 vCPUs (Intel Xeon).", "melt, quench and vibrations of the glass with PET-MAD, 6 runs (102 atoms): 1,927 to 2,257 s each on 4 vCPUs (AMD EPYC).", "r²SCAN relaxation of the glass in the DFT code, 6 runs (102 atoms): 293 to 1,144 s each on 16 vCPUs (AMD EPYC, Intel Xeon).", "levels of the glass in the DFT code, once with HSE06 and twice with dielectric-dependent PBE0, 6 runs (102 atoms): 356 to 1,213 s each on 16 vCPUs (AMD EPYC, Intel Xeon).", "melt and quench of the insulator on the channel with PET-MAD, 10 runs (282 atoms): 1,408 to 6,523 s each on 16 vCPUs (AMD EPYC).", "r²SCAN relaxation of the stack in the DFT code, 10 runs (378 atoms): 264 to 439 s each on 16 vCPUs (AMD EPYC, Intel Xeon)."]}